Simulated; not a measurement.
{"formula": "Eu2Rh5B4", "space_group": "Fmmm", "property": "surface energy and work function", "of": {"face": "(0 1 0)", "terminations": ["Eu2Rh, with 2 B at 1.61 Å beneath it as cut", "2 B, with 4 Rh at 0.88 Å beneath it as cut"]}, "method": {"name": "r²SCAN on a slab", "program": "dft", "known_error": "In our r²SCAN tests on four faces of Fe and Ni, work functions were 0.25 to 1.0 eV too low, and Fe's mean surface energy matched measurement; other magnets' are untested."}, "notes": ["The slab was started in the crystal's magnetic order, and no other was tried at the face.", "The surface stress is rough: in our test on one face of a metal, it went from 0.8 to 1.9 N/m with the mesh and the thickness.", "The moments are sizes, for each element's outermost atoms, however deep those lie. Each is within a sphere whose radius is about 0.4 of its atom's shortest bond, so a change in that bond at the face changes the value by that alone.", "The cut breaks 25.9 Eu–Rh (3.08 to 3.26 Å), 19.4 Eu–B (3.02 to 3.19 Å), 6.5 Rh–B (2.17 Å) and 6.5 Rh–Rh (2.84 Å) bonds per nm², besides 6.5 Eu–B (3.36 Å) contacts, for the two new faces together.", "The slab's two sides differ, so its energy and stress are their means, and any pair of numbers is in the order of the terminations.", "The slab is bare and stoichiometric. A learned potential (PET-OMat) chose its cut and starting positions, from which r²SCAN relaxed it, with its middle held. A reconstruction may have been missed, and no other thickness was tried.", "The remaining notes are on the crystal's structure and ground state.", "r²SCAN puts Eu's filled 4f levels too high, which narrows the gap of a compound of divalent Eu or closes it, and its volume can be 5% too small. It also binds trivalent Eu too weakly, by about 0.6 eV for each Eu atom beyond its usual error, in our test against measurement.", "r²SCAN can choose the wrong magnetic order in a metal."], "values": {"mean_surface_energy_J_per_m2": 1.71, "work_function_eV": [3.2, 5.35], "mean_tensile_surface_stress_averaged_over_directions_N_per_m": 0.4, "outer_atoms_move_out_from_slab_middle_A": [{"Eu": -0.02, "Rh": -0.09}, {"B": -0.3}], "moment_within_spheres_of_topmost_atoms_μB": [{"Eu": 6.89}, {"Eu": 6.65}], "their_moment_within_spheres_in_the_crystal_μB": [{"Eu": 6.69}, {"Eu": 6.69}]}, "structure": {"cell": {"a": 5.496, "b": 9.929, "c": 11.241}, "sites": [["Eu", "8i", 0, 0, 0.3575], ["Rh", "4a", 0, 0, 0], ["Rh", "8e", 0.25, 0.25, 0], ["Rh", "8f", 0.25, 0.25, 0.25], ["B", "16m", 0, 0.1618, 0.1296]], "relaxed_in": "r²SCAN", "starting_structure": "a measured one from the Crystallography Open Database", "slab": {"atoms": 33, "thickness_A": 14.9, "surface_cell": {"a": 5.5, "b": 6.26, "gamma": 63.9}}}, "ground_state": {"method": "r²SCAN", "program": "dft", "energy_above_hull_meV_per_atom": 0, "magnetic_order": "ferromagnetic"}, "notes_on_the_results": {"notes": ["Another cut of this face gives 1.61 J/m²."]}, "run_times": {"this_property": ["The learned potential PET-OMat, first guess at the structure, which DFT may not use (11 atoms): 6 s on 4 vCPUs (Intel Xeon).", "The learned potential PET-OMat, screening and relaxations of candidate slabs, 3 runs (at most 96 atoms): from 40 s (1 face) to 2.7 min (13 faces) on 16 vCPUs, summing to 5.3 min.", "r²SCAN relaxation in a fixed cell, 6 runs (spin-polarised, cell with vacuum, 5 steps): from 46 s (22 atoms, 49 k-points) to 5.4 min (66 atoms, 24 k-points) on 16 vCPUs (AMD EPYC), summing to 17 min.", "r²SCAN single point, 11 runs (spin-polarised): from 43 s (11 atoms, 1,200 k-points) to 5.8 min (66 atoms, 45 k-points, cell with vacuum) on 16 vCPUs (AMD EPYC), summing to 26 min.", "Together these used 13 vCPU-hours.", "These runs were for 6 cuts of its faces together."]}}